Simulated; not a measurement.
{"formula": "Ba3Ga4Ge4", "space_group": "C2/m", "property": "relaxed structure and formation energy", "method": {"name": "r²SCAN", "program": "dft", "known_error": "On alloys and other crystals with few anions or none in our tests, it missed measured formation enthalpies by 0.05 eV per atom and volumes by 1.5% on average. Its competing phases and elements may have used any of our builds. Put on one zero, their energies agreed within 0.13 meV per atom in nine of ten, but about one magnetic run in fifty ended in another state."}, "notes": ["A learned potential took the relaxation's first steps, and DFT finished it. No distortion of lower symmetry was looked for, except any that an order of spins or orbitals brings, so the crystal may be unstable against one.", "The hull is built from a list of measured and predicted phases of these elements, in the same method. Most of those were relaxed by a learned potential and then loosely by DFT, which in a few left the potential's cell as it was.", "The states at the Fermi level are averaged over about 0.1 eV.", "A label such as Ba1 counts that element's sites, in the structure's order.", "The formation energy is relative to bcc Ba, α-Ga and diamond Ge.", "Our list of phases has no other structure of this formula, so none was compared."], "values": {"formation_energy_eV_per_atom": -0.533, "energy_above_hull_meV_per_atom": 43, "cohesive_energy_eV_per_atom": 3.53, "band_gap_eV": 0.0, "states_at_fermi_level_per_eV_per_atom": 0.26, "unenhanced_sommerfeld_coefficient_mJ_per_K2_per_mol_of_atoms": 0.61, "density_g_per_cm3": 5.74, "volume_Å3_per_atom": 25.79, "magnetic_order": "none", "dimensions_of_bonding": 3, "is_polar": false, "nearest_neighbours_Å": {"Ge–Ge": 2.54, "Ga–Ge": 2.57, "Ba–Ga": 3.3}, "neighbours": {"Ba1": "4 Ga (2 at 3.30 and 2 at 3.81 Å) and 8 Ge (4 at 3.41 and 4 at 3.78 Å)", "Ba2": "8 Ga at 3.33 to 3.84 Å and 7 Ge at 3.39 to 3.91 Å", "Ga1": "3 Ge at 2.57 Å and 6 Ba at 3.30 to 3.84 Å", "Ga2": "4 Ge (2 at 2.59, 1 at 2.73 and 1 at 3.02 Å), 4 Ga (2 at 3.24 and 2 at 3.51 Å) and 4 Ba (2 at 3.33, 1 at 3.57 and 1 at 3.75 Å)", "Ge1": "5 Ga at 2.57 to 3.02 Å and 4 Ba (2 at 3.49 and 2 at 3.68 Å) [1 more Ba at 3.91 Å]", "Ge2": "1 Ge at 2.54 Å, 2 Ga at 2.57 Å and 6 Ba at 3.39 to 3.83 Å"}, "lowest_mixture_of_other_formulas": [{"formula": "BaGaGe", "space_group": "P6_3/mmc", "share_of_atoms": 0.545, "formation_energy_eV_per_atom": -0.647, "structure_is_from": "the Materials Project"}, {"formula": "BaGa2Ge2", "space_group": "Pnma", "share_of_atoms": 0.455, "formation_energy_eV_per_atom": -0.49, "structure_is_by_analogy": true}], "energy_above_that_mixture_meV_per_atom": 43}, "structure": {"cell": {"a": 25.682, "b": 4.369, "c": 5.136, "beta": 100.1}, "sites": [["Ba", "2a", 0, 0, 0], ["Ba", "4i", 0.3509, 0, 0.8796], ["Ga", "4i", 0.0968, 0, 0.5169], ["Ga", "4i", 0.2479, 0, 0.2651], ["Ge", "4i", 0.1968, 0, 0.6886], ["Ge", "4i", 0.4509, 0, 0.406]], "relaxed_in": "r²SCAN", "before_relaxation": {"source": "a calculated one from the Alexandria database", "space_group": "C2/m", "cell": {"a": 26.088, "b": 4.455, "c": 5.09, "beta": 99.9}, "sites": [["Ba", "2a", 0, 0, 0], ["Ba", "4i", 0.3517, 0, 0.8775], ["Ga", "4i", 0.0964, 0, 0.5224], ["Ga", "4i", 0.2473, 0, 0.2608], ["Ge", "4i", 0.1966, 0, 0.6932], ["Ge", "4i", 0.451, 0, 0.4074]]}}, "notes_on_the_results": {"notes": ["The relaxed crystal is itself among the listed phases, one from Alexandria.", "No moments survive from a start with parallel spins.", "Its electrons could fill whole bands, but these overlap the next by at least 1.06 eV."]}, "run_times": {"relaxation_and_ground_state": ["The learned potential PET-MAD, first guess at the structure, which DFT may not use (11 atoms): 12 s on 4 vCPUs (AMD EPYC).", "r²SCAN single point, 2 runs (11 atoms): 15 s (128 k-points, light settings) and 20 s (49 k-points, spin-polarised) on 4 vCPUs (AMD EPYC).", "r²SCAN single point, 2 runs (11 atoms): 9 s (128 k-points, spin-polarised, light settings) and 15 s (400 k-points) on 16 vCPUs (AMD EPYC).", "r²SCAN relaxation, 2 runs (11 atoms): 17 s (144 k-points, 6 steps) and 25 s (400 k-points, 5 steps) on 16 vCPUs (AMD EPYC).", "r²SCAN single point with band energies (11 atoms, 160 k-points, bands at 222 k-points): 23 s on 16 vCPUs (AMD EPYC).", "Together these used 27 vCPU-minutes."]}}